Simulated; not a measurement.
{"formula": "Y2Mn3Si5", "space_group": "P4/mnc", "property": "electric field gradients and quadrupole couplings", "method": {"name": "r²SCAN", "program": "dft", "known_error": "In our tests on 74 crystals, none a known magnet or with a U, 83 quadrupole couplings lay typically 10% from the measured ones, but small ones can be far off, and in four salts with nearly degenerate d orbitals Fe's Mössbauer splittings were mostly 1.6 to 3 times too large."}, "notes": ["The gradients are for atoms at rest. Vzz is the tensor's principal value of largest size. A coupling is the size of eQVzz/h, for the isotope's tabulated quadrupole moment Q (Stone, IAEA, INDC(NDS)-0833, 2021). A site's number counts its element's sites in the structure's order.", "The remaining notes are on the crystal's structure and ground state.", "r²SCAN can give a metal moments that are too large, or that the real one lacks, and can choose the wrong order."], "caution": "Some of these results are doubtful; see the notes after them.", "structure": {"cell": {"a": 10.63, "c": 5.506}, "sites": [["Y", "8h", 0.0744, 0.2402, 0], ["Mn", "4d", 0, 0.5, 0.25], ["Mn", "8h", 0.3611, 0.6178, 0], ["Si", "4e", 0, 0, 0.2273], ["Si", "8g", 0.175, 0.675, 0.25], ["Si", "8h", 0.1822, 0.4799, 0]], "relaxed_in": "r²SCAN", "starting_structure": "a calculated one from the Materials Project"}, "values": {"sites": {"Y": {"Vzz_1e21_V_per_m2": 5.87, "asymmetry": 0.66}, "Mn1": {"Vzz_1e21_V_per_m2": -2.04, "asymmetry": 0.67, "Vzz_axis": "at right angles to c", "isotope": "55Mn", "quadrupole_coupling_size_MHz": 16.3, "highest_NQR_line_MHz": 4.54}, "Mn2": {"Vzz_1e21_V_per_m2": -3.15, "asymmetry": 0.65, "Vzz_axis": "at right angles to c (towards a neighbouring Si)", "isotope": "55Mn", "quadrupole_coupling_size_MHz": 25.1, "highest_NQR_line_MHz": 7.04}, "Si1": {"Vzz_1e21_V_per_m2": 3.26, "asymmetry": 0.0}, "Si2": {"Vzz_1e21_V_per_m2": 3.34, "asymmetry": 0.32}, "Si3": {"Vzz_1e21_V_per_m2": -4.46, "asymmetry": 0.24}}}, "ground_state": {"method": "r²SCAN", "program": "dft", "energy_above_hull_meV_per_atom": 0, "magnetic_order": "ferrimagnetic", "kind_of_order_is_decided_in_this_method": false}, "notes_on_the_results": {"notes": ["By Löwdin's projections, Mn1's d orbitals hold 5.99 electrons, and dxy + dx²−y² − (dxz + dyz)/2 − dz² is −0.09, with z along the axis of Vzz; Mn2's d orbitals hold 5.92 electrons, and dxy + dx²−y² − (dxz + dyz)/2 − dz² is −0.10, with z along the axis of Vzz. These counts move charge from anions to cations, so they compare only between sites with like neighbours, and to about 0.03 electron. A positive imbalance makes Vzz more positive, but uneven p orbitals, which aren't counted, often outweigh it.", "At Y, Si1, Si2 and Si3, a coarser mesh of k-points may change the gradient by up to a quarter, or by 0.04 × 10²¹ V/m² where it is small.", "The gradients are those of the magnetic state, whose order, uneven filling of the orbitals or slight distortion can give a site a gradient or an asymmetry that the structure's symmetry forbids. Where it makes a site's atoms differ, the largest is given. Vzz runs from −3.15 to −2.79 at Mn2, from +4.92 to +5.87 at Y, from +2.46 to +3.26 at Si1 and from −4.46 to −3.80 at Si3. An NQR line leaves out the hyperfine field of that order, which would split it.", "The remaining notes are on the crystal's structure and ground state.", "Learned potentials relaxed some other structures of this formula and put them higher, and DFT didn't calculate them, so one may still be lower.", "The magnetic order is undecided, since the lowest states are too close to rank with confidence.", "In its magnetic order, a distortion shifts atoms by up to 0.07 Å, which is averaged out in the structure that is given."]}, "run_times": {"this_property": ["r²SCAN single point with electric field gradients, 2 runs (40 atoms, spin-polarised): 64 s (80 k-points) and 2.6 min (160 k-points) on 16 vCPUs.", "r²SCAN single point (40 atoms, 192 k-points, spin-polarised): 2.1 min on 16 vCPUs (AMD EPYC).", "Together these used 92 vCPU-minutes."]}}